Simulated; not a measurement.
{"formula": "Ta6Mn5Ru", "space_group": "Immm", "property": "electric field gradients and quadrupole couplings", "method": {"name": "r²SCAN", "program": "dft", "known_error": "In our tests on 74 crystals, 83 quadrupole couplings of various elements lay typically 10% from the measured ones, and within 25% four times in five, though small ones can be far off."}, "notes": ["The gradients are for atoms at rest. Vzz is the tensor's principal value of largest size. A coupling is the size of eQVzz/h, for the isotope's tabulated quadrupole moment Q (Stone, IAEA, INDC(NDS)-0833, 2021). A site's number counts its element's sites in the structure's order.", "Spin–orbit coupling is left out, which can move the gradients at and beside Ta. In our tests it moved some heavy elements' by next to nothing, and Bi's in Bi₂Se₃ by over half."], "caution": "Some of these results are doubtful; see the notes after them.", "values": {"sites": {"Ta1": {"Vzz_1e21_V_per_m2": 1.74, "asymmetry": 0.82, "isotope": "181Ta", "quadrupole_coupling_size_MHz": 133, "highest_NQR_line_MHz": 26.5}, "Ta2": {"Vzz_1e21_V_per_m2": 1.54, "asymmetry": 0.91, "isotope": "181Ta", "quadrupole_coupling_size_MHz": 118, "highest_NQR_line_MHz": 23.1}, "Mn1": {"Vzz_1e21_V_per_m2": 1.06, "asymmetry": 0.24, "Vzz_axis": "along b", "isotope": "55Mn", "quadrupole_coupling_size_MHz": 8.48, "highest_NQR_line_MHz": 2.52}, "Mn2": {"Vzz_1e21_V_per_m2": 0.23, "asymmetry": 0.69, "Vzz_axis": "along c", "isotope": "55Mn", "quadrupole_coupling_size_MHz": 1.82, "highest_NQR_line_MHz": 0.507}, "Mn3": {"Vzz_1e21_V_per_m2": -0.44, "asymmetry": 0.14, "Vzz_axis": "along b", "isotope": "55Mn", "quadrupole_coupling_size_MHz": 3.52, "highest_NQR_line_MHz": 1.05}, "Ru": {"Vzz_1e21_V_per_m2": 0.97, "asymmetry": 0.82, "isotope": "101Ru", "quadrupole_coupling_size_MHz": 10.8, "highest_NQR_line_MHz": 2.93}}}, "structure": {"cell": {"a": 4.335, "b": 6.132, "c": 12.992}, "sites": [["Ta", "4g", 0, 0.2437, 0], ["Ta", "8l", 0, 0.2531, 0.3307], ["Mn", "2b", 0, 0.5, 0.5], ["Mn", "4i", 0, 0, 0.1666], ["Mn", "4j", 0.5, 0, 0.3335], ["Ru", "2c", 0.5, 0.5, 0]], "relaxed_in": "r²SCAN", "starting_structure": "a calculated one from the Alexandria database"}, "ground_state": {"method": "r²SCAN", "program": "dft", "energy_above_hull_meV_per_atom": 0, "magnetic_order": "none"}, "notes_on_the_results": {"notes": ["By Löwdin's projections, Mn1's d orbitals hold 5.99 electrons, and dxy + dx²−y² − (dxz + dyz)/2 − dz² is −0.02, with z along the axis of Vzz; Mn2's d orbitals hold 5.98 electrons, and dxy + dx²−y² − (dxz + dyz)/2 − dz² is +0.01, with z along the axis of Vzz; Mn3's d orbitals hold 5.99 electrons, and dxy + dx²−y² − (dxz + dyz)/2 − dz² is +0.01, with z along the axis of Vzz. These counts move charge from anions to cations, so they compare only between sites with like neighbours, and to about 0.03 electron. A positive imbalance makes Vzz more positive, but uneven p orbitals, which aren't counted, often outweigh it.", "At Ta1, Ta2 and Ru, a coarser mesh of k-points may change the gradient by up to a quarter, or by 0.04 × 10²¹ V/m² where it is small.", "Where the asymmetry is near 1, Vzz's sign and axis say little."]}, "run_times": {"this_property": ["r²SCAN single point with electric field gradients, 2 runs (12 atoms): 9 s (540 k-points) and 24 s (1,125 k-points) on 16 vCPUs (AMD EPYC).", "r²SCAN single point (12 atoms, 540 k-points): 16 s on 16 vCPUs (AMD EPYC).", "Together these used 13 vCPU-minutes."]}}